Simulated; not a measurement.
{"property": "local vibrational modes of a defect", "host": "bulk hexagonal BN", "formula": "BN", "defect": "C on a site of B paired with a vacancy of B", "symbol": "C_B–v_B", "charge": "-2", "space_group_of_the_host": "P6_3/mmc", "series": ["Local modes of C on a site of B paired with another defect, in bulk hexagonal BN", "Local modes of C_B–v_B in bulk hexagonal BN, by charge", "Local modes of C_B–v_B(-2) across hosts"], "method": "Every value is calculated by DFT, and not measured, in the plane-wave PAW program VASP 6.6.1, and is in the meta-GGA r²SCAN unless it's under another method's name. The cell has 96 sites, on the measured lattice (Wyckoff, Crystal Structures, volume 1, 1963), with one mean-value k-point, a cutoff of 500 eV and the PAW files B_GW, C_GW_new and N_GW_new. Its charge has a uniform background, and its forces no correction for that. Each run began with a rough one in PBEsol, from neutral atoms, whose mismatch in charge can set off a BRMIX warning there. The form and spin that it starts from were the lowest at this charge in HSE06, in a search of many sites, shapes and spins in our DFT code, on an earlier build, in which this charge is stable for some Fermi levels. That leaves out states whose carrier spreads into the host's bands. Such a search misses a lower form in about 4% of cases. r²SCAN relaxed that start, and moved the light atom (C#1) by ±0.02 Å along three axes. The other force constants began as the perfect supercell's in r²SCAN, with guessed springs for new bonds. Those that a local mode needs were then calculated, by further moves along it, until at least 95% of it lay along calculated moves. That analysis is by our own code. To compare methods, the screened hybrid HSE06 and the GGAs PBEsol and RPBE were each set to relax the defect in that cell, and to move it there along the highest of those modes, up to three (only the highest of a degenerate set), allowing for a small change in their shape. All keep that one lattice. Each method's own would change its values. There is no dispersion term, spin–orbit coupling, temperature or zero-point expansion of the lattice.", "lab_check": "For modes of heavier atoms, r²SCAN passed a check against 45 measured lines in semiconductors, with none in an oxide. It found no mode for one. Its harmonic values of the rest were 2.0% off on average and 9% at worst, and its changes between defects in one host were 8% off, with the right sign in 269 of the 270 that were over 3%. HSE06 was about 2% off, and PBEsol and RPBE 3 to 4% too low. Over both H and heavier atoms, 45 isotope shifts were 4.6% off. Most of the measured lines were read in abstracts, reviews and tables, and no mode in a gap of the host's bands was among them.", "known_error": "In 95 defects in oxides, nitrides and other crystals with wide gaps, a cell of about twice this size changed local modes by 0.5% on average and 2.6% at most, but for one that relaxed otherwise. A 2×2×2 k-mesh changed those of about 120 defects by 0.2% on average and 3% at most. Harder PAW files at 950 eV changed 115 defects' modes by 0.5% on average and 7% at most. Moving every atom changed three defects' by at most 0.2%. A mode near a band's edge can count as local in one cell and not in another, and one can be missed if it's weakly localised, above all in a gap, or if it lies mostly on a displaced neighbour. Under 1,000 cm⁻¹ HSE06's values, which come from its forces, are now and then rough. ", "definitions": "A local mode here lies outside the perfect crystal's phonon bands (over 1% above their top, or in a gap and 2.5% clear of them), and has at least 30% of its kinetic energy on the light atoms and their neighbours. The defect's other atoms may have modes of their own, which are given apart, and only where they were calculated and lie over 2% above the bands. The point group is that of the atoms within about 3 Å of the defect, to 0.05 Å. Modes that it makes degenerate are given as one, at their mean, since the cell's shape and its k-points can split them, and can lower the point group too. Wavenumbers are harmonic unless they're called anharmonic, and are for each element's commonest isotope. Whether a mode shows in infrared absorption or Raman scattering isn't calculated. A light atom's force constants and own wavenumbers are with every other atom held, along its three principal axes, and aren't lines of a spectrum. Its quartiles are those of the wavenumbers among which its kinetic energy along that axis is shared once all atoms move. Inside the host's bands these are rough, since they rest mostly on the perfect crystal's force constants, and are no sharp lines. A small v is a vacancy.", "structure_in_r²SCAN": {"shape": "One N lies between the sites, with 3 B at 1.43 to 1.62 Å. One C lies on a 3-fold site of B, with 3 N at 1.28 to 1.43 Å. A 3-fold site of B is empty, 1.99 Å from the N and 2.47 Å from the C. A 3-fold site of N is empty, 1.03 Å from the N and 3.77 Å from the C. The two empty sites are 1.45 Å apart. Those two atoms are 4.16 Å apart.", "point_group": "C1", "atoms_Å": {"C#1": "0.000 0.000 0.000", "N#2": "1.114 -0.611 -0.126", "N#3": "-1.232 -0.695 0.073", "N#4": "-0.063 1.424 0.059", "N#5": "2.660 -3.045 -0.958", "B#6": "2.416 -2.909 -2.555"}, "largest_force_left_eV/Å": 0.006}, "electrons_in_r²SCAN": {"net_spin_μB": 0, "least_gap_within_one_spin_at_the_k_point_eV": 2.31, "energies_of_other_net_spins_above_it_unrelaxed_eV": {"2 μB": 2.54}}, "top_of_the_host's_phonon_bands_in_r²SCAN": "1541 cm⁻¹, from the force constants of a perfect cell of 168 sites. Those lack the long-range field of the longest longitudinal optical waves, which may lie higher, or in a gap. Without that field a gap among the optical bands can also close, and a mode in it then isn't listed.", "local_modes": [{"r²SCAN_wavenumber_cm⁻¹": 1639, "degeneracy": 1, "lies": "6% above the host's phonon bands", "motion": "It mainly stretches N#2–C#1.", "shares_of_its_kinetic_energy": {"C#1": 0.45, "N#2": 0.36}, "moves_for_a_longest_of_1": {"C#1": "-0.92 0.38 0.08", "N#2": "0.80 -0.22 -0.07", "N#3": "0.03 -0.07 0.00", "N#4": "0.17 0.04 0.00"}, "changes_of_bonds_with_those_moves": {"C#1–N#2": 1.8, "C#1–N#3": -0.61, "C#1–N#4": -0.39}, "direction_of_C#1's_move": "85° from the c axis", "isotopes_in_r²SCAN": [{"change": "¹³C in place of ¹²C at C#1", "wavenumber_cm⁻¹": 1612, "shift_cm⁻¹": -27.1}, {"change": "¹⁵N in place of ¹⁴N at N#2", "wavenumber_cm⁻¹": 1620, "shift_cm⁻¹": -19.3}], "by_method_cm⁻¹": {"r²SCAN": 1639, "HSE06": 1668, "PBEsol": 1618, "RPBE": 1614}, "methods'_range_as_%_of_their_mean": 3.3}], "light_atoms_in_r²SCAN": [{"atom": "C#1", "neighbours_Å": {"N#2": 1.277, "N#3": 1.417, "N#4": 1.427}, "principal_axes": [{"axis": "-0.93 0.35 0.08", "force_constant_eV/Å²": 75.6, "own_wavenumber_cm⁻¹": 1309, "quartiles_cm⁻¹": [670, 1450, 1640]}, {"axis": "0.35 0.94 0.00", "force_constant_eV/Å²": 45.9, "own_wavenumber_cm⁻¹": 1020, "quartiles_cm⁻¹": [670, 1150, 1150]}, {"axis": "0.07 -0.03 1.00", "force_constant_eV/Å²": 20.8, "own_wavenumber_cm⁻¹": 686, "quartiles_cm⁻¹": [670, 770, 800]}]}], "bonds_by_method_Å": {"C#1–N#2": {"r²SCAN": 1.277, "HSE06": 1.274, "PBEsol": 1.284, "RPBE": 1.286}}, "host_crystal": {"primitive_cell_Å": ["2.5040 0.0000 0.0000", "-1.2520 2.1685 0.0000", "0.0000 0.0000 6.6610"], "supercell_matrices": {"96 sites": [[3, 0, 1], [-3, 0, 1], [-2, -4, -1]]}}, "run_times": ["r²SCAN relaxation, force constants and local modes, in VASP, in the small cell (95 atoms): 853 s on 16 vCPUs (AMD EPYC).", "HSE06 relaxation and displacements, in VASP, in the small cell (95 atoms): 2,118 s on 16 vCPUs (AMD EPYC).", "PBEsol relaxation and displacements, in VASP, in the small cell (95 atoms): 302 s on 16 vCPUs (AMD EPYC).", "RPBE relaxation and displacements, in VASP, in the small cell (95 atoms): 189 s on 16 vCPUs (AMD EPYC).", "r²SCAN single point at another spin, in VASP, in the small cell (95 atoms): 114 s on 16 vCPUs (AMD EPYC)."]}